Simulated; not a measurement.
{"step": "WOF2* → WF2* + O*", "face": "W(110)", "about": "Part of a network of reactions for the thermal atomic layer deposition of W on itself. The slab was cut from the crystal at rev-vdW-DF2's lattice (a = 3.172 Å), and is 6.7 Å thick, with its lowest 50% of atoms held. In rev-vdW-DF2's tests of this slab with Cl, CO and an adatom, a finer k-mesh than the energies' moved an energy of adsorption by up to 0.04 eV (2.1%), a wider cell (where the site was the same) by 0.010 eV (0.5%), and more held layers by 0.02 eV (0.8%), where the percentages are of those energies' mean size.", "method": "Plane-wave PAW DFT in our DFT code. rev-vdW-DF2 made the structures and vibrations, from starts that learned potentials proposed, and r²SCAN+rVV10, optB88-vdW and RPBE are single points on those structures. optB88-vdW is close kin to rev-vdW-DF2, so their agreement shows little, and RPBE has no dispersion, so it binds large fragments too weakly. A star marks what is adsorbed. Each fragment is alone in its cell on a clean face, where a film that grows is crowded and rough. Energies are electronic, with no zero-point energy unless they say so. The slab is W64, with its lowest 32 atoms held, in a cell of 1.14 nm² by 22.5 Å, with a dipole correction. Its k-mesh is 3×3 for structures and 3×3 for energies, which are extrapolated from a Gaussian smearing of 0.2 eV. Each energy had a search for lower electronic states. rev-vdW-DF2's also tested for a magnet, and the other methods have spin only where it found one. Wavenumbers are with the slab held still, so by the reduced mass the stretch of a bond to one of its atoms is too low, by up to about half where that atom is much the lighter. Reactants and products are each at their lowest found, and apart, from runs that aren't among those timed here. Free molecules and solids were relaxed in rev-vdW-DF2 too, in cells and meshes of their own, and each method has one cutoff for them and the slab. Atoms count as bonded within 1.22 times the sum of their covalent radii plus 0.1 Å, and hollows of different stacking aren't told apart.", "search": "The learned potential PET-MAD began 18 scans and 40 guesses with the bonds half made, and refined the lowest, which it also tried at 24 other places. Another learned potential climbed from 32 copies of the lowest tops. DFT tried 4 of the lowest paths, and a lower one may exist. Moves between sites and conformers are taken to be faster than the step. One calculator jumped between all these structures, which is the likely cause of any warning on its trajectory's energy.", "known_errors": ["Against 15 barriers of small molecules on Ru, Rh, Ir and NiAl, derived from measurements (three are those of functionals that match molecular beams, one of them RPBE), the mean absolute error was 0.41 eV (46% of the mean size) in rev-vdW-DF2, 0.50 (55%) in r²SCAN+rVV10, 0.35 (39%) in optB88-vdW and 0.16 (18%) in RPBE. On average rev-vdW-DF2 put the 7 from the gas 0.56 eV (77%) too low, the 5 splittings on the surface 0.29 eV (31%) too low and the 3 recombinations 0.28 eV (22%) too high. In rev-vdW-DF2, 29 differences between them of over 0.2 eV (0.87 on average) were 58% off, and 86% had the right sign. So rev-vdW-DF2 missed our pass mark (0.2 eV and 25%, with differences under 50% off and 85% right in sign). RPBE met it. Trends between faces are barely tested. No measured case had a halogen, a precursor or a large ligand, or was on Mo or a silicide.", "In all 26 whole reactions that were checked against tabulated enthalpies (of metal halides, carbonyls and RuO₄), all four methods put the way from the gaseous precursor to the film too far uphill, by a mean 1.6 to 1.9 eV a molecule (47% to 57% of the mean size). Their spread doesn't show this error, and how it's shared among the steps is unknown.", "A random 162 steps were searched again on PET-MAD alone, about three times as hard and from another seed. In rev-vdW-DF2 its top was over 0.1 eV lower (about 14% of a typical barrier) in 24, and that much higher in 11. Only 10 of the lower ones were converged saddles that lead to the products, and those were at most 0.5 eV lower.", "As a test of the program alone, VASP made r²SCAN+rVV10 single points on the same structures for 1099 steps of smaller fragments without spin. Its barriers differed from our DFT code's by a mean 0.004 eV (0.6% of their mean size), and by at most 0.03."], "outcome": "The top is a saddle that was converged on DFT's forces, with a negative curvature along its mode. DFT relaxations from its two sides gave the structures before and after it. Those could stop at 0.05 eV/Å, so either may be a shelf and no true minimum.", "top_above_the_reactants_eV": {"rev-vdW-DF2": 0.33, "r²SCAN+rVV10": 0.27, "optB88-vdW": 0.35, "RPBE": 0.48, "range": "0.21 eV, 59% of their mean size (0.08 eV without RPBE)"}, "top_above_the_free_molecule_eV": {"rev-vdW-DF2": -4.31, "r²SCAN+rVV10": -4.8, "optB88-vdW": -4.26, "RPBE": -3.14, "range": "1.66 eV, 40% of their mean size (0.54 eV without RPBE)", "signs": "agree"}, "reaction_energy_eV": {"rev-vdW-DF2": -0.64, "r²SCAN+rVV10": -0.76, "optB88-vdW": -0.6, "RPBE": -0.41, "range": "0.35 eV, 58% of their mean size (0.16 eV without RPBE)", "signs": "agree"}, "rates": {"about": "By transition-state theory, at kT/h over the highest in free energy of the top and the two sides, with no tunnelling, diffusion or count of equivalent paths. Where two fragments meet, a constant is per site, and is to be multiplied by both coverages. The adsorbate's atoms vibrate harmonically on a rigid slab, with imaginary modes and those under 50 cm⁻¹ raised to that, which understates the entropy of what is loosely bound.", "°C": [200, 300, 400], "forward": {"rev-vdW-DF2_zero_point_change_to_the_top_eV": -0.02, "rev-vdW-DF2_prefactor_over_the_top_at_300_°C_per_s": "2.8e+12", "log10_rate_constant_per_s": {"rev-vdW-DF2": [9.1, 9.7, 10.2], "r²SCAN+rVV10": [9.8, 10.3, 10.6], "optB88-vdW": [8.9, 9.5, 10.0], "RPBE": [7.6, 8.4, 9.0], "range": [2.2, 1.9, 1.6], "range_without_RPBE": [0.9, 0.8, 0.6]}}, "backward": {"rev-vdW-DF2_zero_point_change_to_the_top_eV": -0.01, "rev-vdW-DF2_prefactor_over_the_top_at_300_°C_per_s": "5.6e+12", "log10_rate_constant_per_s": {"rev-vdW-DF2": [2.6, 4.4, 5.6], "r²SCAN+rVV10": [1.8, 3.8, 5.1], "optB88-vdW": [2.7, 4.5, 5.7], "RPBE": [3.4, 5.1, 6.2], "range": [1.6, 1.3, 1.1], "range_without_RPBE": [0.9, 0.7, 0.6]}}, "from_the_gas": {"about": "Of an ideal gas that is trapped at every collision, and then either leaves or takes this step, on 15 sites a nm².", "collisions_per_site_and_s_at_10_Pa": [5200.0, 4800.0, 4400.0], "log10_chance_per_collision": {"rev-vdW-DF2": [0.0, 0.0, 0.0], "r²SCAN+rVV10": [0.0, 0.0, 0.0], "optB88-vdW": [0.0, 0.0, 0.0], "RPBE": [0.0, 0.0, 0.0], "range": [0.0, 0.0, 0.0], "range_without_RPBE": [0.0, 0.0, 0.0]}}}, "in_rev-vdW-DF2": {"apart": {"WOF2*": "W to 4 W; F to 1 W; O to 1 W", "WF2*": "W to 4 W; F to 1 W (×2)", "O*": "O to 3 W"}, "along_the_path": {"before": {"eV_against_the_top_on_the_structures_mesh": -0.17, "parting_W1–O4_Å": 2.09, "bonded": "W to 4 W; O to 3 W"}, "top": {"eV_against_the_top_on_the_structures_mesh": 0.0, "parting_W1–O4_Å": 2.62, "bonded": "W to 4 W; F to 1 W; O to 3 W"}, "after": {"eV_against_the_top_on_the_structures_mesh": -0.03, "parting_W1–O4_Å": 2.94, "bonded": "W to 4 W; F to 1 W; O to 3 W"}}, "at_the_top": {"bonds_to_the_slab_Å": {"W1–W(s)": [2.55, 2.56, 2.91, 3.21], "F3–W(s)": [2.39], "O4–W(s)": [2.04, 2.1, 2.14]}, "own_bonds_Å": {"W1–F2": 1.89, "W1–F3": 1.92}, "bader_charge_e": -1.38, "bader_charges_e": {"W1": 1.05, "F2": -0.64, "F3": -0.67, "O4": -1.12}, "work_function_eV": {"clean": 5.02, "with_it": 5.08}, "d_band_centre_of_the_bonded_atoms_when_clean_eV": 0.0, "largest_move_of_a_slab_atom_Å": 0.1, "wavenumbers_cm-1": "16i 73 114 123 142 161 196 296 348 470 560 617", "structure_Å": "W1 0.00 0.00 2.06; F2 1.28 -0.66 3.27; F3 -1.45 1.20 2.43; O4 0.64 -2.41 1.27; W(s) -0.79 -1.39 0.06; W(s) -1.70 1.23 0.04; W(s) 2.06 -1.45 0.07; W(s) 1.09 1.15 0.06; W(s) 0.20 -4.00 0.06"}}, "notes": ["No barrier was sought between the gas and its adsorbed state."], "run_times": ["a search for a fragment's poses with the learned potential PET-MAD (68 atoms): 307 s on 16 vCPUs (AMD EPYC).", "a search for a step's saddles with the learned potential PET-MAD (68 atoms): 667 s on 16 vCPUs (AMD EPYC).", "rev-vdW-DF2 search for a saddle and its ends in our DFT code, with the learned potential PET-MAD choosing the steps, 2 runs (68 atoms): 761 to 2,091 s each on 16 vCPUs (Intel Xeon).", "rev-vdW-DF2 relaxation of a slab in our DFT code (64 atoms): 78 s on 16 vCPUs (Intel Xeon).", "rev-vdW-DF2 single point on a slab in our DFT code, with a search for lower electronic states, 3 runs (64 to 68 atoms): 35 to 559 s each on 16 vCPUs (AMD EPYC, Intel Xeon).", "r²SCAN+rVV10 single point on a slab in our DFT code, with a search for lower electronic states, 2 runs (64 to 68 atoms): 196 to 249 s each on 16 vCPUs (Intel Xeon).", "optB88-vdW single point on a slab in our DFT code, with a search for lower electronic states, 2 runs (64 to 68 atoms): 53 to 75 s each on 16 vCPUs (AMD EPYC).", "RPBE single point on a slab in our DFT code, with a search for lower electronic states, 2 runs (64 to 68 atoms): 34 to 36 s each on 16 vCPUs (AMD EPYC).", "searches for saddles and their ends with a learned potential, and not DFT (68 atoms): 24 s on one shared H100.", "rev-vdW-DF2 force constants of an adsorbate by finite differences in our DFT code (68 atoms): 845 s on 16 vCPUs (Intel Xeon)."]}